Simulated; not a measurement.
{"formula": "Mg4SnSi", "space_group": "R-3m", "property": "orbital make-up of the electronic states", "method": {"name": "r²SCAN, with Löwdin's projections of the states", "program": "our DFT code", "known_error": "In our tests on 61 crystals, our DFT code and VASP agreed within 0.05 eV on a centre and 1 point on a share nine times in ten, but another choice of orbitals often changes a share by 10 to 60% of itself, and typically moves a centre by 0.1 eV, or by 0.3 for an early metal's d and 0.7 for a metal's p."}, "notes": ["Our DFT code projects the states on free atoms' orbitals, made orthogonal by Löwdin's method, and our own script averages over energy, so counts and shares are approximate.", "A shell's centre is the mean energy of the middle 80% of its filled states, over all its element's atoms, and its marks are the means around their 10% and 90% points. Its count includes its share of the bonds, so a formally empty shell has one too.", "Energies are from the valence-band top, and states are counted down to −17 eV. A shell may have gaps between its marks, so its centre is a mean and needn't be a level. Weight in a distant band can pull a mark far out, and the centre too.", "The shares of the highest filled and the lowest empty state are means over any states that are degenerate with them. Those within 0.3 eV can differ, since a flatter band nearby can outweigh that state.", "These states are calculated without spin–orbit coupling, which would split Sn 5p, and could mix or swap the make-up of the band edges.", "The remaining notes are on the crystal's structure and ground state.", "With spin–orbit coupling a gap in r²SCAN is usually too narrow, so it needn't be nearer the real one than the gap without."], "caution": "Some of these results are doubtful; see the notes after them.", "structure": {"cell": {"a": 4.636, "c": 22.674}, "sites": [["Mg", "6c", 0, 0, 0.1283], ["Mg", "6c", 0, 0, 0.3788], ["Sn", "3a", 0, 0, 0], ["Si", "3b", 0, 0, 0.5]], "relaxed_in": "r²SCAN", "starting_structure": "a calculated one from the Materials Project"}, "values": {"filled_shells": {"Sn 5s": {"electrons_per_atom": 1.7, "centre_eV": -7.82, "lower_mark_eV": -8.8, "upper_mark_eV": -4.4}, "Sn 5p": {"electrons_per_atom": 4.7, "centre_eV": -2.36, "lower_mark_eV": -4.4, "upper_mark_eV": -0.8}, "Si 3p": {"electrons_per_atom": 4.6, "centre_eV": -2.65, "lower_mark_eV": -4.5, "upper_mark_eV": -1.1}}, "shares_within_0.3_eV_of_the_valence_band_top_percent": {"Sn 5p": 74, "Si 3p": 19, "the rest": 6}, "shares_within_0.3_eV_of_the_conduction_band_bottom_percent": {"Sn 5p": 1, "Si 3p": 1, "the rest": 98}, "shares_of_the_highest_filled_state_percent": {"Sn 5p": 81, "Si 3p": 15, "the rest": 3}, "shares_of_the_lowest_empty_state_percent": {"the rest": 100}}, "ground_state": {"method": "r²SCAN", "program": "our DFT code", "energy_above_hull_meV_per_atom": 20, "magnetic_order": "none"}, "notes_on_the_results": {"notes": ["The rest of the states lies in shells that aren't named, such as most elements' outer s, or in no orbital, as between the atoms. At the conduction-band bottom it is so large that the named shells are a poor description. Most metals' empty p shells aren't projected on, so their neighbours' counts and shares take in part of that weight.", "The remaining notes are on the crystal's structure and ground state.", "In r²SCAN, a gap as narrow as this crystal's is often half the real one, or less."]}, "run_times": {"this_property": ["Our DFT code, r²SCAN single point with density of states (6 atoms, 8×8×8 k-mesh, 14×14×14 k-mesh for the density of states): 10 s on 16 vCPUs (AMD EPYC)."]}}